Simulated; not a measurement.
{"formula": "Y3Cu2Zn4", "space_group": "C2/m", "property": "optical response and colour of a metal", "method": {"name": "r²SCAN", "program": "dft", "known_error": "In our tests on 21 metals, its reflectance near 633 nm missed the measured one by 4 percentage points in the median, but by 19 to 28 in copper, TiN and AuAl₂, and in an earlier test by 38 in VN."}, "notes": ["The spectrum is that of independent particles, without local fields or spin–orbit coupling. The free electrons' damping isn't calculated, but taken as 0.1 eV. The transitions between bands are smeared by 0.1 eV, and their lifetimes, which would smooth peaks and dips, are left out.", "A reflectance is a flat surface's at normal incidence, and the colour is that of its mirror reflection in daylight. They and ε are means over polarisations. The film is free-standing and has that mean ε, and the sunlight is AM1.5G. The sphere is far smaller than the wavelength, and a value for a range is a mean over photon energy. The dip is the lowest clear local minimum from 390 to 750 nm, and its place is only rough.", "r²SCAN puts the filled d bands of Cu too high, so any transitions from them begin too low, in a true metal by some tenths of an eV.", "The lowest plasmon is taken as the first energy at which ε₁ rises through zero with an ε₂ under 2, or under 5 if that zero is sharp. The strongest peak of energy loss can lie far higher. Over 8 eV ε₁ often grazes zero, so the plasmon can be many eV wide, and another zero could have counted. Its energy hasn't been tested against measurement."], "structure": {"cell": {"a": 10.415, "b": 4.334, "c": 8.312, "beta": 111.54}, "sites": [["Y", "2a", 0, 0, 0], ["Y", "4i", 0.3261, 0, 0.3426], ["Cu", "4i", 0.3981, 0, 0.7296], ["Zn", "4i", 0.0438, 0, 0.3774], ["Zn", "4i", 0.2772, 0, 0.9409]], "relaxed_in": "r²SCAN", "starting_structure": "a calculated one from the Alexandria database"}, "values": {"unscreened_plasma_energy_of_free_electrons_eV": 4.74, "least_unscreened_plasma_energy_over_polarisations_eV": 4.35, "polarisation_of_plasmon_and_onset": "in the direction in which the crystal conducts best", "lowest_plasmon_eV": 12.88, "interband_onset_eV": null, "reflectance_percent": {"450 nm": 39, "550 nm": 69, "633 nm": 74, "650 nm": 75}, "permittivity_at_633_nm": {"ε1": -11, "ε2": 8.6}, "dip_in_reflectance": {"wavelength_nm": 410, "reflectance_percent": 28}, "interband_ε2": {"0.5 eV": 73, "0.75 eV": 48, "1 eV": 30, "1.25 eV": 22, "1.5 eV": 15, "2 eV": 7.8, "3 eV": 4.6, "5 eV": 8.2}, "plasmonic_quality_−ε1/ε2_at_633_nm": 1.3, "colour_CIELAB": {"L*": 86, "a*": -4, "b*": 26, "C*": 27}, "sunlight_absorbed_by_an_opaque_piece_percent": 30, "daylight_through_a_10_nm_film_percent": 48, "width_of_hyperbolic_range_eV": 0.0, "absorption_of_a_small_sphere_in_water_um2_per_um3": {"400 to 700 nm": 38, "700 to 1350 nm": 4.0}, "mean_interband_ε2_from_800_to_2500_nm": 34}, "ground_state": {"method": "r²SCAN", "program": "dft", "energy_above_hull_meV_per_atom": 22, "magnetic_order": "none"}, "notes_on_the_results": {"notes": ["The free electrons' plasma energy is 4.74 eV (5.1 along b, 4.7 nearly perpendicular to the ab plane and 4.4 at 7° from a). The plasmon is given for light polarised in the direction in which the crystal conducts best. That polarisation's ε₁ first rises through zero at 2.88 eV, but with an ε₂ of 3.1 that is too damped to count as a plasmon. With such a loss a zero counts only if its width is under a fifth of its energy, and this one's width is 0.64 eV. The lowest zero that is sharp, or has little loss, is the plasmon at 12.88 eV.", "Up to 8 eV, the mean ε₂ of the transitions between bands has a local peak of 9.5 at 4.6 eV. For light polarised in the direction in which the crystal conducts best, the ε₂ of the transitions between bands is already over 1 at 0.3 eV, the lowest energy that is looked at, so no onset is given. A clear window, in which it stays under 1 just above the plasmon, is looked for only where the plasmon lies under 5 eV.", "At 633 nm, depending on the polarisation, the reflectance runs from 68 to 78%, a contrast of 9 points by the unrounded values.", "Between 0.5 and 5 eV, a small sphere of it in water absorbs with its most prominent peak at 2.55 eV, where its cross-section for each volume is 67 μm² per μm³ and ε is −3.2 + 3.2i for the polarisation that absorbs most. The sphere's plasmon needs ε₁ near −3.5 and a small ε₂.", "From 2.86 eV to 4.71 eV, ε₁ is negative for one polarisation and positive for another, and that is the widest of several such stretches. But to count as hyperbolic it has to be larger in size than ε₂ in both, and no such range is 0.05 eV wide. Within that stretch it comes nearest at 3.60 eV, where ε is −1.8 + 6.3i at 49° from a and 3.7 + 5.5i along b."]}, "run_times": {"this_property": ["r²SCAN single point with independent-particle optics (9 atoms, 384 k-points, 192-point k-mesh for the optics, 127 bands, k·p interpolation between the k-points): 3.0 min on 4 vCPUs (AMD EPYC)."]}}